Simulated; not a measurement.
{"formula": "VS2", "space_group": "P-3m1", "property": "magnetocrystalline anisotropy and orbital moments", "method": {"name": "r²SCAN with spin–orbit coupling, in the projected form, by second variation, summed by tetrahedra", "program": "dft", "known_error": "On 20 ferromagnetic metals in our tests, given their measured structures and orders, it had the measured easy direction for 16 and the anisotropy constant within a factor of two for 10, but another order can reverse its sign. r²SCAN has no unique form for spins that can tilt. On 60 random magnets with small cells, in the DFT code but with smearing, older PAW data and coarser k-meshes, the spin–orbit part in its multicollinear form, which we trust less, differed from the projected form's by a median of 21%, and had the other sign for 6. In the projected form, second variation came within 10% of self-consistent runs for 56 of the 58 of those that had both."}, "notes": ["The anisotropy is for 0 K, and includes the dipolar energy. We haven't tested the orbital moments against measurements.", "The remaining notes are on the crystal's structure and ground state.", "A real form can lie above another if it is made at high pressure or temperature. DFT can also misrank two forms, as r²SCAN puts rutile above anatase, and hcp Co above bcc.", "r²SCAN+rVV10 can give a metal moments that are too large, or that the real one lacks, and can choose the wrong order."], "caution": "The crystal's structure or ground state is in some doubt; see the notes after the results.", "values": {"anisotropy_constant_MJ_per_m3": -0.33, "anisotropy_energy_meV_per_magnetic_atom": -0.11, "easy_plane_at_right_angles_to": "c", "direction_is_clear_of_the_k_point_error": true, "field_that_turns_it_out_of_the_plane_T": 3.8, "spin_magnetisation_T": 0.22, "orbital_moments_μB": {"spins along c": {"V": -0.014, "S": 0.002}, "spins along b": {"V": -0.018, "S": 0.002}}}, "structure": {"cell": {"a": 3.257, "c": 5.745}, "sites": [["V", "1a", 0, 0, 0], ["S", "2d", "1/3", "2/3", 0.2473]], "relaxed_in": "r²SCAN+rVV10", "starting_structure": "a calculated one from the Alexandria database"}, "ground_state": {"method": "r²SCAN+rVV10", "program": "dft", "energy_above_hull_meV_per_atom": 27, "magnetic_order": "ferromagnetic", "kind_of_order_is_decided_in_this_method": false}, "notes_on_the_results": {"notes": ["Spin–orbit coupling is added to the collinear state by second variation. In r²SCAN the spin moments within atomic spheres are V 1.05, S −0.10 μB.", "The spins lie in the plane at right angles to c. Along c they cost 0.110 meV per magnetic atom more, so K = −0.333 MJ/m³, to within about 0.012 from the k-points and how they are summed.", "In meV per magnetic atom, the energy along b less that along c is made of −0.096 from spin–orbit coupling in second variation with smearing, −0.005 from removing the smearing and −0.009 from the dipolar fields between the atoms (without a sample's shape). Half the change in each element's spin–orbit energy is V −0.030, S −0.063. That splits what two elements cause together equally between them, and would add up to the first part if second order were exact.", "Orbital moments are means over a site's atoms, projected on orthogonalised (Löwdin) atomic orbitals, in second variation, and positive where parallel to the atom's spin.", "It counts as an easy plane, so no magnetic hardness is given.", "The dipolar part is summed over the spin density of the run without spin–orbit coupling. It leaves out each atom's field on itself, taking an atom to be all the points that lie nearest to it. With touching spheres as the atoms, it would be −0.008 meV per magnetic atom, in place of −0.009.", "In its projected form, r²SCAN sees the spin density only along the direction that is being tested, so a tilt of the spins away from that direction has no exchange field.", "The finest k-mesh has 6,760 points. The directions' energies are summed on it by tetrahedra, which have no smearing but converge more slowly with the k-mesh. The density, the spin and orbital moments and the elements' shares have a Gaussian smearing of 0.1 eV. The PAW data and the cutoff, of 429 eV, are the defaults of the DFT code.", "The remaining notes are on the crystal's structure and ground state.", "The crystal's relaxation moved far from the starting structure.", "The crystal's relaxation began in space group C2/m with 3 atoms in the primitive cell, and ended within 0.03 Å of the higher symmetry of space group P-3m1.", "Another structure of this formula, one from the Materials Project in space group P6_3/mmc, lies 13 meV per atom below the crystal.", "The magnetic order is undecided, since the lowest states are too close to rank with confidence.", "The ground state's bands, in r²SCAN+rVV10, touch or overlap only slightly, and that functional can close a real gap."]}, "run_times": {"this_property": ["r²SCAN single point (3 atoms, 845 k-points, spin-polarised): 11 s on 4 vCPUs (Intel Xeon).", "NumPy and SciPy, dipolar sum over the spin density: 1 s on 4 vCPUs (Intel Xeon).", "r²SCAN single point with force-theorem magnetic anisotropy, continued from the converged state (3 atoms, 845 k-points, 6,760-point k-mesh for the non-self-consistent bands, spin-polarised): 88 s on 4 vCPUs (Intel Xeon).", "Together these used 6.7 vCPU-minutes."]}}